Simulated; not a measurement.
{"formula": "MgGa2GeN4", "space_group": "I-42m", "property": "point defect", "of": {"defect": "C on N's site"}, "method": {"name": "HSE06 supercell at one k-point, with the atoms held where r²SCAN left them after a search in PBEsol, and corrected for its size", "program": "VASP 6.6.1, with our DFT code for the band gap and the permittivities, and pydefect 0.10.1 for the correction", "known_error": "Only two deep acceptors' levels were checked, which were 0.06 and 0.13 eV deeper than measured."}, "notes": ["Charges from +1 to −1 were calculated, in a supercell of 80 atoms whose images lie 9.9 Å apart. There, at one mean-value k-point, away from Γ, VASP relaxed nine defect structures with PBEsol, and then, with r²SCAN, the best at each charge that the defect held. A relaxation stops, often at its first step in the second functional, once it is predicted to gain under 4 meV more in the first or 8 meV in the second, and that gain is counted. One that runs out of steps may have up to 50 meV left. The size correction (after Kumagai and Oba) uses a static permittivity of 9.1 to 9.7 by axis.", "Only the nearest neighbours are listed, so longer bonds may be left out.", "The remaining notes are on the crystal's structure and ground state.", "The gap in r²SCAN is typically 20 to 30% too narrow, by our tests."], "caution": "Some of these results are doubtful; see the notes after them.", "values": {"host_band_gap_eV": 3.43, "stable_charges": [1, 0, -1], "transition_levels": [{"charges": "+1/0", "above_valence_band_eV": 0.05, "below_conduction_band_eV": 3.38}, {"charges": "0/-1", "above_valence_band_eV": 1.73, "below_conduction_band_eV": 1.7}]}, "structure": {"cell": {"a": 4.574, "c": 8.815}, "sites": [["Mg", "2a", 0, 0, 0], ["Ga", "4d", 0, 0.5, 0.25], ["Ge", "2b", 0, 0, 0.5], ["N", "8i", 0.2319, 0.2319, 0.3742]], "relaxed_in": "r²SCAN", "starting_structure": "a calculated one from the Alexandria database"}, "ground_state": {"method": "r²SCAN", "program": "our DFT code", "energy_above_hull_meV_per_atom": 24, "magnetic_order": "none"}, "notes_on_the_results": {"notes": ["VASP then ran HSE06 on three of the defect's structures and on the perfect cell, with the atoms held. Those are the states that were stable in r²SCAN or might become so, and the hybrid hasn't tested any other charge. The valence-band top is the perfect cell's highest level, moved by r²SCAN's step from its k-point to the true top, and the gap of 3.4 eV is HSE06's by our DFT code.", "As the Fermi level rises through the gap, the defect's charge goes from +1 to 0, then −1. (+1/0) lies 0.05 eV above the valence-band top and 3.38 eV below the conduction-band bottom. (0/−1) lies 1.73 eV above the valence-band top and 1.70 eV below the conduction-band bottom.", "Counting from the valence-band top, the study from r²SCAN's energies, in the same gap, has (+1/0) at 0.20 eV; (0/−1) at 1.81 eV.", "At a charge of −1, it has 1 Ge at 1.87 Å, 2 Ga at 1.93 Å and 1 Mg at 2.07 Å, where N had 1 Ge at 1.87 Å, 2 Ga at 1.96 Å and 1 Mg at 2.06 Å. At a charge of 0, with one unpaired electron and 59% of the atoms' spin on one C, it has 1 Ge at 1.91 Å, 2 Ga at 1.97 Å and 1 Mg at 2.19 Å, where N had 1 Ge at 1.87 Å, 2 Ga at 1.96 Å and 1 Mg at 2.06 Å. At a charge of +1, it has 1 Ge at 1.92 Å, 2 Ga at 1.98 Å and 1 Mg at 2.36 Å, where N had 1 Ge at 1.87 Å, 2 Ga at 1.96 Å and 1 Mg at 2.06 Å.", "The level (+1/0) lies so near the valence-band top that the charge +1 may not be stable. HSE06 often makes so wide a gap too narrow, by a few tenths of an eV or, in the widest, by over 2 eV, so levels may lie further from one edge or both than is given, and one just inside the true gap may be missed."]}, "run_times": {"this_property": ["Our DFT code, r²SCAN single point (8 atoms, 5×5×5 k-mesh): 6 s on 4 vCPUs (AMD EPYC).", "Our DFT code, HSE06 single point with band energies (8 atoms, 5×5×5 k-mesh, bands at 1 k-point): 22 s on 16 vCPUs (AMD EPYC).", "Our DFT code, r²SCAN single point with band energies (8 atoms, 245 k-points, bands at 4 k-points): 7 s on 4 vCPUs (AMD EPYC).", "Our DFT code, r²SCAN DFPT Γ-point phonons, permittivity and Born charges with their ground state (8 atoms, 147 k-points, further k-points of its own for the field's response): 18 s on 16 vCPUs (AMD EPYC).", "pydefect, finite-size charge corrections, 10 runs: 2 to 3 s each on 4 vCPUs (AMD EPYC), summing to 27 s.", "Its runs, timed or not, include those on the perfect crystal, and the semilocal search for the defect's structures."]}}